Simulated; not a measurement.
{"formula": "Ca2Co3Ir2B4", "space_group": "Fmmm", "property": "optical response and colour of a metal", "method": {"name": "r²SCAN", "program": "dft", "known_error": "In our tests on 21 metals, its reflectance near 633 nm missed the measured one by 4 percentage points in the median, but by 19 to 28 in copper, TiN and AuAl₂, and in an earlier test by 38 in VN."}, "notes": ["The spectrum is that of independent particles, without local fields or spin–orbit coupling. The free electrons' damping isn't calculated, but taken as 0.1 eV. The transitions between bands are smeared by 0.1 eV, and their lifetimes, which would smooth peaks and dips, are left out.", "A reflectance is a flat surface's at normal incidence, and the colour is that of its mirror reflection in daylight. They and ε are means over polarisations. The film is free-standing and has that mean ε, and the sunlight is AM1.5G. The sphere is far smaller than the wavelength, and a value for a range is a mean over photon energy.", "The lowest plasmon is taken as the first energy at which ε₁ rises through zero with an ε₂ under 2, or under 5 if that zero is sharp. The strongest peak of energy loss can lie far higher. Over 8 eV ε₁ often grazes zero, so the plasmon can be many eV wide, and another zero could have counted. Its energy hasn't been tested against measurement.", "The remaining notes are on the crystal's structure and ground state.", "r²SCAN puts the magnetic metals Cr, Fe and Co too low in energy beside many of their compounds, so one that has been made can seem unstable, most of all where that element is among its competing phases."], "structure": {"cell": {"a": 5.324, "b": 9.308, "c": 10.786}, "sites": [["Ca", "8i", 0, 0, 0.3568], ["Co", "4a", 0, 0, 0], ["Co", "8f", 0.25, 0.25, 0.25], ["Ir", "8e", 0.25, 0.25, 0], ["B", "16m", 0, 0.1554, 0.1362]], "relaxed_in": "r²SCAN", "starting_structure": "a calculated one from the Open Quantum Materials Database"}, "values": {"unscreened_plasma_energy_of_free_electrons_eV": 2.95, "least_unscreened_plasma_energy_over_polarisations_eV": 2.63, "polarisation_of_plasmon_and_onset": "along c", "lowest_plasmon_eV": 17.64, "interband_onset_eV": null, "reflectance_percent": {"450 nm": 45, "550 nm": 51, "633 nm": 54, "650 nm": 54}, "permittivity_at_633_nm": {"ε1": 0.16, "ε2": 20}, "interband_ε2": {"0.5 eV": 27, "0.75 eV": 28, "1 eV": 32, "1.25 eV": 29, "1.5 eV": 27, "2 eV": 20, "3 eV": 11, "5 eV": 7.0}, "colour_CIELAB": {"L*": 77, "a*": 1, "b*": 7, "C*": 7}, "sunlight_absorbed_by_an_opaque_piece_percent": 47, "daylight_through_a_10_nm_film_percent": 27, "width_of_hyperbolic_range_eV": 0.0, "absorption_of_a_small_sphere_in_water_um2_per_um3": {"400 to 700 nm": 18, "700 to 1350 nm": 4.7}, "mean_interband_ε2_from_800_to_2500_nm": 29}, "ground_state": {"method": "r²SCAN", "program": "dft", "energy_above_hull_meV_per_atom": 90, "magnetic_order": "none"}, "notes_on_the_results": {"notes": ["The free electrons' plasma energy is 2.95 eV (2.6 along a, 2.6 along b and 3.5 along c). The plasmon is given for light polarised along c, where the crystal conducts best. That polarisation's ε₁ first rises through zero at 0.61 eV, but with an ε₂ of 29 that is too damped to count as a plasmon. The lowest zero that is sharp, or has little loss, is the plasmon at 17.64 eV.", "Up to 8 eV, the mean ε₂ of the transitions between bands has a local peak of 32 at 1.0 eV. For light polarised along c, the ε₂ of the transitions between bands is already over 1 at 0.3 eV, the lowest energy that is looked at, so no onset is given. A clear window, in which it stays under 1 just above the plasmon, is looked for only where the plasmon lies under 5 eV.", "At 633 nm, by axis, ε is 4.4 + 19i along a, −0.70 + 21i along b and −3.2 + 19i along c. Depending on the polarisation, it reflects 50% along a, 55% along b and 56% along c, a contrast of 6 points.", "The absorption of a small sphere of it in water has no strong, clear peak between 0.5 and 5 eV, but rises to 53 μm² per μm³ by 5 eV. The sphere's plasmon needs ε₁ near −3.5 and a small ε₂.", "From 4.03 eV to 5.78 eV, ε₁ is negative for one polarisation and positive for another, and that is the widest of several such stretches. But to count as hyperbolic it has to be larger in size than ε₂ in both, and no such range is 0.05 eV wide. Within that stretch it comes nearest at 4.68 eV, where ε is −1.8 + 8.3i along a, 2.8 + 6.0i along b and 0.38 + 8.7i along c."]}, "run_times": {"this_property": ["r²SCAN single point with independent-particle optics (11 atoms, 8×8×8 k-mesh, 138 bands, k·p interpolation between the k-points): 2.5 min on 4 vCPUs (AMD EPYC)."]}}